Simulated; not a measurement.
{"formula": "C14H10BrN3O3S", "space_group": "P-1", "property": "relaxed structure and formation energy", "method": {"name": "r²SCAN+rVV10", "program": "dft", "known_error": "On molecular and organic crystals with hydrogen in our tests, none with a Hubbard U, it put 14 formation energies 0.1 eV per atom below their measured enthalpies, and made volumes 5% too small, on average. Its competing phases and elements may have used any of our builds. Put on one zero, their energies agreed within 0.13 meV per atom in nine of ten, but about one magnetic run in fifty ended in another state."}, "notes": ["DFT took every step of the relaxation. No distortion of lower symmetry was looked for, except any that an order of spins or orbitals brings, so the crystal may be unstable against one.", "The hull is built from a list of measured and predicted phases of these elements, in the same method. Most of those were relaxed by a learned potential and then loosely by DFT, which in a few left the potential's cell as it was.", "The formation energy leaves out zero-point energy, which matters with so much hydrogen, and in our tests those of compounds rich in N–H bonds lay 0.06 to 0.19 eV per atom below their measured enthalpies.", "The cohesive energy is relative to free atoms, and not to free molecules.", "An organic compound can lie far above the hull and still keep, since its bonds change only over high barriers.", "The groups are judged by their atoms' distances, and leave out bonds to metals.", "A label such as C1 counts that element's sites, in the structure's order.", "The formation energy is relative to graphite, H₂ molecules, O₂ molecules, N₂ molecules, orthorhombic S₈ and solid Br₂.", "Our list of phases has no other structure of this formula, so none was compared."], "caution": "Some of these results are doubtful; see the notes after them.", "structure": {"cell": {"a": 6.963, "b": 8.798, "c": 11.883, "alpha": 86.94, "beta": 74.72, "gamma": 88.43}, "sites": [["C", "2i", 0.0393, 0.2671, 0.0506], ["C", "2i", 0.0511, 0.8842, 0.5934], ["C", "2i", 0.0567, 0.5284, 0.8183], ["C", "2i", 0.0964, 0.9631, 0.6806], ["C", "2i", 0.1083, 0.6432, 0.8812], ["C", "2i", 0.1427, 0.5013, 0.1724], ["C", "2i", 0.1998, 0.8024, 0.5185], ["C", "2i", 0.2158, 0.4389, 0.739], ["C", "2i", 0.2368, 0.2969, 0.045], ["C", "2i", 0.2884, 0.9616, 0.6945], ["C", "2i", 0.2914, 0.414, 0.1031], ["C", "2i", 0.311, 0.3671, 0.531], ["C", "2i", 0.3927, 0.7986, 0.5316], ["C", "2i", 0.4365, 0.8792, 0.6197], ["H", "2i", 0.003, 0.1752, 0.0031], ["H", "2i", 0.0985, 0.115, 0.4165], ["H", "2i", 0.0716, 0.4931, 0.611], ["H", "2i", 0.1652, 0.7393, 0.4505], ["H", "2i", 0.1829, 0.5938, 0.2179], ["H", "2i", 0.2633, 0.665, 0.8744], ["H", "2i", 0.3231, 0.0235, 0.7628], ["H", "2i", 0.4462, 0.436, 0.0957], ["H", "2i", 0.414, 0.1208, 0.3701], ["H", "2i", 0.4824, 0.2892, 0.6321], ["O", "2i", 0.346, 0.0876, 0.9352], ["O", "2i", 0.3574, 0.38, 0.7688], ["O", "2i", 0.4324, 0.7618, 0.0362], ["N", "2i", 0.1881, 0.4322, 0.6286], ["N", "2i", 0.3945, 0.2005, 0.976], ["N", "2i", 0.4618, 0.2811, 0.5505], ["S", "2i", 0.2649, 0.4056, 0.4014], ["Br", "2i", 0.1107, 0.9286, 0.2158]], "relaxed_in": "r²SCAN+rVV10", "before_relaxation": {"source": "a measured one from the Crystallography Open Database", "space_group": "P-1", "cell": {"a": 7.011, "b": 8.97, "c": 11.969, "alpha": 87.39, "beta": 75.04, "gamma": 87.51}, "sites": [["C", "2i", 0.0409, 0.2691, 0.052], ["C", "2i", 0.0525, 0.8819, 0.5949], ["C", "2i", 0.0551, 0.5286, 0.8172], ["C", "2i", 0.0977, 0.9614, 0.6799], ["C", "2i", 0.1058, 0.6421, 0.8792], ["C", "2i", 0.1426, 0.5003, 0.1726], ["C", "2i", 0.2, 0.7995, 0.5202], ["C", "2i", 0.2149, 0.4392, 0.7378], ["C", "2i", 0.2363, 0.2984, 0.0457], ["C", "2i", 0.2885, 0.962, 0.6917], ["C", "2i", 0.2904, 0.413, 0.1033], ["C", "2i", 0.3126, 0.3672, 0.5311], ["C", "2i", 0.3918, 0.7983, 0.5315], ["C", "2i", 0.4364, 0.8803, 0.6167], ["H", "2i", 0.0087, 0.1905, 0.0103], ["H", "2i", 0.0792, 0.1167, 0.4126], ["H", "2i", 0.0989, 0.4756, 0.614], ["H", "2i", 0.1695, 0.7441, 0.4616], ["H", "2i", 0.176, 0.5798, 0.2131], ["H", "2i", 0.2407, 0.6585, 0.8742], ["H", "2i", 0.3183, 0.0176, 0.7503], ["H", "2i", 0.4256, 0.4315, 0.0956], ["H", "2i", 0.4317, 0.1195, 0.3763], ["H", "2i", 0.485, 0.2881, 0.6139], ["O", "2i", 0.3462, 0.0931, 0.933], ["O", "2i", 0.3557, 0.3805, 0.7678], ["O", "2i", 0.434, 0.7627, 0.0359], ["N", "2i", 0.189, 0.433, 0.628], ["N", "2i", 0.3939, 0.2024, 0.9754], ["N", "2i", 0.4617, 0.2818, 0.551], ["S", "2i", 0.2669, 0.4045, 0.4025], ["Br", "2i", 0.1076, 0.9294, 0.2174]]}}, "values": {"formation_energy_eV_per_atom": -0.083, "energy_above_hull_meV_per_atom": 354, "cohesive_energy_eV_per_atom": 5.04, "band_gap_eV": 1.8, "gap_is_direct": false, "least_direct_gap_eV": 1.83, "density_g_per_cm3": 1.8, "volume_Å3_per_atom": 10.96, "magnetic_order": "none", "covalent_groups_of_non_metals_per_formula_unit": {"C14H10BrN3O3S": 1}, "dimensions_of_bonding": 0, "is_polar": false, "nearest_neighbours_Å": {"H–N": 1.02, "C–H": 1.08, "O–N": 1.22, "C–O": 1.23, "C–N": 1.34, "C–C": 1.38, "C–S": 1.67, "C–Br": 1.9}, "neighbours": {"C1, C2, C5, C6, C7, C10, C11 and C14": "1 H at 1.08 Å and 2 C at 1.38 to 1.40 Å (C–C–C 118 to 120°)", "C3": "3 C (1 at 1.39, 1 at 1.40 and 1 at 1.49 Å)", "C4": "2 C at 1.38 and 1.39 Å (121° apart) and 1 Br at 1.90 Å", "C8": "1 O at 1.23 Å, 1 N at 1.38 Å and 1 C at 1.49 Å", "C9 and C13": "2 C at 1.39 to 1.40 Å and 1 N at 1.41 to 1.46 Å", "C12": "2 N at 1.34 and 1.39 Å (115° apart) and 1 S at 1.67 Å", "H1, H2, H4, H5, H6, H7, H8 and H9": "1 C at 1.08 Å", "H3": "1 N at 1.02 Å, facing 1 S at 2.52 Å (N–H···S 166°)", "H10": "1 N at 1.02 Å, facing 1 O at 1.84 Å (N–H···O 138°)", "O1 and O3": "1 N at 1.22 to 1.23 Å", "O2": "1 C at 1.23 Å", "N1 and N3": "1 H at 1.02 Å and 2 C at 1.34 to 1.41 Å (C–N–C 128 to 129°)", "N2": "2 O at 1.22 and 1.23 Å (124° apart) and 1 C at 1.46 Å", "S": "1 C at 1.67 Å", "Br": "1 C at 1.90 Å"}, "lowest_mixture_of_other_formulas": [{"formula": "C", "share_of_atoms": 0.438}, {"formula": "(NH4)2SO4", "space_group": "Pna2_1", "share_of_atoms": 0.352, "formation_energy_eV_per_atom": -0.92, "structure_is_from": "the Materials Project"}, {"formula": "NH4Br", "space_group": "P-43m", "share_of_atoms": 0.188, "formation_energy_eV_per_atom": -0.6, "structure_is_from": "the Materials Project"}, {"formula": "N2", "space_group": "P4_2/mnm", "share_of_atoms": 0.016, "formation_energy_eV_per_atom": -0.047, "structure_is_from": "the Materials Project"}, {"formula": "S", "share_of_atoms": 0.008}], "energy_above_that_mixture_meV_per_atom": 354}, "measured": ["Measured at 100 K: a = 7.011 Å, b = 8.970 Å, c = 11.969 Å, α = 87.39°, β = 75.04° and γ = 87.51° (Saeed et al., Acta Crystallographica E, 2009; COD 2222756). The relaxed volume is 3.4% smaller. In the measured cell, the relaxed fractional coordinates put every atom but H within 0.06 Å of its measured place, and every H within 0.26 Å. A measured place of H is often rough, above all where it was found with X-rays, which hardly see H and put it too near the atom that it is bonded to."], "notes_on_the_results": {"notes": ["The strongest bonds, judged by their lengths, form separate C₁₄H₁₀O₃N₃SBr groups, and the shortest contact between those is H–H at 2.12 Å. Between atoms other than H it is O–N at 2.92 Å.", "Started from a learned potential's guess instead, DFT ends with 64 of the 64 atoms over 0.15 Å from the places that are given, by up to 1.25 Å for H, in a cell that is strained by up to 18%. That is 90 meV higher for all 64 atoms together, though on another k-mesh.", "No moments survive from a start with parallel spins.", "The band gap is indirect, from a point near k = (−0.39, 0.3, 0.26) to the zone-boundary point k = (0.5, 0, 0.5). At their nearest, the two edges' k-points lie 0.29 Å⁻¹ apart. The least direct gap lies at a point near k = (0.43, −0.14, 0.45). Here k is in the reciprocal axes of the conventional cell.", "In our tests on crystals of molecules, so narrow a gap in r²SCAN+rVV10 was typically 25 to 40% narrower than HSE06's, which may itself be too narrow."]}, "run_times": {"relaxation_and_ground_state": ["The learned potential PET-MAD, first guess at the structure, which DFT may not use (64 atoms): 1.8 min on 4 vCPUs (AMD EPYC).", "r²SCAN+rVV10 single point, 2 runs (64 atoms, 18 k-points, spin-polarised): 59 to 65 s each on 16 vCPUs (AMD EPYC).", "r²SCAN+rVV10 relaxation, 6 runs (64 atoms): from 24 s (18 k-points, 2 steps) to 66 s (18 k-points, 20 steps) on 16 vCPUs, summing to 3.8 min.", "r²SCAN+rVV10 single point with band energies, 4 runs (64 atoms, 18 k-points): from 10 s (bands at 15 k-points) to 40 s (bands at 96 k-points) on 16 vCPUs, summing to 1.9 min.", "Together these used 2.2 vCPU-hours."]}}